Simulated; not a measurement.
{"formula": "Sr4GaNbO8", "space_group": "P2_1/c", "property": "spin–orbit splittings at the band edges", "method": {"name": "r²SCAN with spin–orbit coupling", "program": "dft", "known_error": "In our tests on 11 semiconductors with no atom heavier than tellurium, r²SCAN's split-off energies were typically 5% under the measured ones (in Carrier and Wei, arXiv:cond-mat/0403409), while its gaps are usually too narrow, and its spin splittings have had only one test against measurement (Sakano et al., arXiv:1205.3005)."}, "notes": ["The bands, and so the gap, were made self-consistent with spin–orbit coupling, with no atom moved.", "The crystal has an inversion, which with time reversal keeps every level twofold, so no band's spins are split.", "Coordinates of k are in the reciprocal axes of the conventional cell.", "The remaining notes are on the crystal's structure and ground state.", "In a wide-gap oxide of Ti, V, Nb, Ta, Mo or W, the gap in r²SCAN is typically 0 to 15% below the measured edge of absorption, by our tests."], "values": {"r²SCAN_gap_without_the_coupling_eV": 3.71, "r²SCAN_gap_with_the_coupling_eV": 3.71, "valence_top_at": "Γ", "conduction_bottom_at": "near k = (0.42, 0, −0.5)", "valence_spin_splitting_meV": 0, "valence_spin_splitting_coefficient_α_eV_Å": 0, "conduction_spin_splitting_meV": 0, "conduction_spin_splitting_coefficient_α_eV_Å": 0}, "structure": {"cell": {"a": 7.213, "b": 5.822, "c": 19.943, "beta": 97.84}, "sites": [["Sr", "4e", 0.0025, 0.2488, 0.3629], ["Sr", "4e", 0.2054, 0.2224, 0.0468], ["Sr", "4e", 0.3591, 0.7156, 0.29], ["Sr", "4e", 0.4722, 0.7473, 0.0993], ["Ga", "4e", 0.2383, 0.7174, 0.9436], ["Nb", "4e", 0.1612, 0.2374, 0.2116], ["O", "4e", 0.0061, -0.0025, 0.2568], ["O", "4e", 0.0463, 0.6981, 0.373], ["O", "4e", 0.1601, 0.6997, 0.5252], ["O", "4e", 0.2538, 0.0979, 0.443], ["O", "4e", 0.2853, 0.0331, 0.6634], ["O", "4e", 0.2995, 0.5113, 0.6805], ["O", "4e", 0.3178, 0.2218, 0.7951], ["O", "4e", 0.4513, 0.6603, 0.4186]], "relaxed_in": "r²SCAN", "starting_structure": "a guess, made by putting other elements into another crystal's structure, and relaxing or resizing it with learned potentials"}, "ground_state": {"method": "r²SCAN", "program": "dft", "energy_above_hull_meV_per_atom": 0, "magnetic_order": "none"}, "notes_on_the_results": {"notes": ["Without the coupling, neither edge is a threefold level that lies clear of the other bands, so no split-off energy is given."]}, "run_times": {"this_property": ["r²SCAN+SOC single point with band energies (56 atoms, 12 k-points, with a search for the band edges over many further k-points): 57 s on 16 vCPUs (AMD EPYC)."]}}